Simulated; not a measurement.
{"formula": "K5AgI6", "space_group": "C2/m", "property": "Bader charges", "method": {"name": "r²SCAN+rVV10, with Bader's analysis of the density", "program": "our DFT code", "known_error": "In our tests on over 100 crystals, our DFT code's and VASP's mean charges of an element differed by 0.01 e in the median, and by about 0.3 e at most, in perchlorates, where our DFT code's match a calculation with all the electrons."}, "notes": ["A Bader charge is not an oxidation state: in a salt it's usually smaller, and in an alloy it also counts how the atoms share the space.", "Our own script averages the atoms' charges, and gives any maximum of the density on a bond between two like atoms of a non-metal or metalloid to those atoms.", "The values leave out spin–orbit coupling.", "The remaining notes are on the crystal's structure and ground state.", "r²SCAN+rVV10 puts Cu's and Ag's filled d levels too high, so such a compound's gap is typically 1 to 2 eV too narrow, and can close.", "With spin–orbit coupling a gap in r²SCAN+rVV10 is usually too narrow, so it needn't be nearer the real one than the gap without."], "structure": {"cell": {"a": 8.382, "b": 14.523, "c": 8.356, "beta": 109.58}, "sites": [["K", "2a", 0, 0, 0], ["K", "4g", 0, 0.3263, 0], ["K", "4h", 0, 0.1648, 0.5], ["Ag", "2d", 0, 0.5, 0.5], ["I", "4i", 0.2746, 0, 0.7347], ["I", "8j", 0.2678, 0.1548, 0.2662]], "relaxed_in": "r²SCAN+rVV10", "starting_structure": "a calculated one from the Alexandria database"}, "values": {"mean_charges_e": {"K": 0.82, "Ag": 0.45, "I": -0.76}, "mean_basin_volumes_Å3": {"K": 22.5, "Ag": 23.1, "I": 57.1}}, "ground_state": {"method": "r²SCAN+rVV10", "program": "our DFT code", "energy_above_hull_meV_per_atom": 35, "magnetic_order": "none"}, "run_times": {"this_property": ["Our DFT code, r²SCAN+rVV10 single point with Bader charges (12 atoms, 100 k-points): 24 s on 16 vCPUs (Intel Xeon)."]}}